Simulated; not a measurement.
{"formula": "C13H10NO2P", "space_group": "C2", "property": "relaxed structure and formation energy", "method": {"name": "r²SCAN+rVV10", "program": "dft", "known_error": "On molecular and organic crystals with hydrogen in our tests, none with a Hubbard U, it put 14 formation energies 0.1 eV per atom below their measured enthalpies, and made volumes 5% too small, on average. Its competing phases and elements may have used any of our builds. Put on one zero, their energies agreed within 0.13 meV per atom in nine of ten, but about one magnetic run in fifty ended in another state."}, "notes": ["The hull is built from a list of measured and predicted phases of these elements, in the same method. Most of those were relaxed by a learned potential and then loosely by DFT, which in a few left the potential's cell as it was.", "The formation energy leaves out zero-point energy, which matters with so much hydrogen, and in our tests those of compounds rich in N–H bonds lay 0.06 to 0.19 eV per atom below their measured enthalpies.", "The cohesive energy is relative to free atoms, and not to free molecules.", "An organic compound can lie far above the hull and still keep, since its bonds change only over high barriers.", "The groups are judged by their atoms' distances, and leave out bonds to metals.", "A label such as C1 counts that element's sites, in the structure's order.", "The formation energy is relative to graphite, H₂ molecules, black P (measured enthalpies usually start from red P or else from white P, which lies higher), O₂ molecules and N₂ molecules.", "Our list of phases has no other structure of this formula, so none was compared.", "In a crystal of molecules, the gap in r²SCAN+rVV10 was typically 35 to 45% narrower than by G₀W₀ in our tests."], "values": {"formation_energy_eV_per_atom": -0.193, "energy_above_hull_meV_per_atom": 202, "cohesive_energy_eV_per_atom": 5.29, "band_gap_eV": 3.62, "gap_is_direct": false, "least_direct_gap_eV": 3.63, "density_g_per_cm3": 1.44, "volume_Å3_per_atom": 10.39, "magnetic_order": "none", "covalent_groups_of_non_metals_per_formula_unit": {"C13H10NO2P": 1}, "dimensions_of_bonding": 0, "is_polar": true, "nearest_neighbours_Å": {"H–N": 1.03, "C–H": 1.08, "C–O": 1.22, "C–C": 1.38, "P–O": 1.49}, "neighbours": {"C1, C2, C3, C6, C8, C9, C10, C11 and C12": "1 H at 1.08 to 1.09 Å and 2 C at 1.38 to 1.40 Å (C–C–C 118 to 121°)", "C4": "3 C (1 at 1.39, 1 at 1.40 and 1 at 1.49 Å)", "C5": "1 O at 1.22 Å, 1 N at 1.38 Å and 1 C at 1.49 Å", "C7 and C13": "2 C at 1.38 to 1.40 Å (120 to 121° apart) and 1 P at 1.79 Å", "H1, H2, H3, H4, H5, H6, H7, H8 and H10": "1 C at 1.08 to 1.09 Å", "H9": "1 N at 1.03 Å, facing 1 O at 1.73 Å (N–H···O 176°)", "P": "1 O at 1.49 Å, 1 N at 1.68 Å and 2 C at 1.79 Å", "O1": "1 C at 1.22 Å", "O2": "1 P at 1.49 Å", "N": "1 H at 1.03 Å, 1 C at 1.38 Å and 1 P at 1.68 Å (C–N–P 116°)"}, "lowest_mixture_of_other_formulas": [{"formula": "C", "share_of_atoms": 0.415}, {"formula": "CH4", "space_group": "I-43m", "share_of_atoms": 0.332, "formation_energy_eV_per_atom": -0.258, "structure_is_from": "the Materials Project"}, {"formula": "(NH4)4P4O12", "space_group": "Cmce", "share_of_atoms": 0.222, "formation_energy_eV_per_atom": -1.334, "structure_is_from": "the Materials Project"}, {"formula": "PN2H", "space_group": "P2_12_12_1", "share_of_atoms": 0.025, "formation_energy_eV_per_atom": -0.521, "structure_is_from": "the Materials Project"}, {"formula": "P", "share_of_atoms": 0.006}], "energy_above_that_mixture_meV_per_atom": 202}, "structure": {"cell": {"a": 16.283, "b": 8.394, "c": 8.261, "beta": 96.28}, "sites": [["C", "4c", 0.0054, 0, 0.2801], ["C", "4c", 0.0378, 0.2761, 0.7363], ["C", "4c", 0.0563, 0.1145, 0.7526], ["C", "4c", 0.0435, 0.3198, 0.3099], ["C", "4c", 0.0742, 0.4852, 0.3387], ["C", "4c", 0.0872, 0.0442, 0.3254], ["C", "4c", 0.1056, 0.205, 0.3383], ["C", "4c", 0.1216, 0.7049, 0.9136], ["C", "4c", 0.1586, 0.7591, 0.063], ["C", "4c", 0.1622, 0.7197, 0.7746], ["C", "4c", 0.2222, 0.3424, 0.0621], ["C", "4c", 0.2367, 0.8285, 0.0753], ["C", "4c", 0.2407, 0.7885, 0.787], ["H", "4c", 0.01, 0.8747, 0.7275], ["H", "4c", 0.0853, 0.3668, 0.7567], ["H", "4c", 0.0605, 0.6523, 0.9028], ["H", "4c", 0.1194, 0.077, 0.7885], ["H", "4c", 0.1345, 0.9542, 0.3524], ["H", "4c", 0.1262, 0.7471, 0.1701], ["H", "4c", 0.1323, 0.6802, 0.6577], ["H", "4c", 0.1612, 0.3959, 0.0527], ["H", "4c", 0.1901, 0.5885, 0.4064], ["H", "4c", 0.2352, 0.3699, 0.8073], ["P", "4c", 0.203, 0.3023, 0.3871], ["O", "4c", 0.0326, 0.6061, 0.3252], ["O", "4c", 0.2459, 0.7598, 0.4583], ["N", "4c", 0.1584, 0.4829, 0.3835]], "relaxed_in": "r²SCAN+rVV10", "before_relaxation": {"source": "a measured one from the Crystallography Open Database", "space_group": "C2", "cell": {"a": 16.825, "b": 8.446, "c": 8.343, "beta": 97.94}, "sites": [["C", "4c", 0.0118, 0, 0.2849], ["C", "4c", 0.0311, 0.2684, 0.7295], ["C", "4c", 0.0482, 0.1073, 0.7392], ["C", "4c", 0.0496, 0.3142, 0.315], ["C", "4c", 0.078, 0.4783, 0.3361], ["C", "4c", 0.09, 0.0427, 0.3235], ["C", "4c", 0.1093, 0.203, 0.3398], ["C", "4c", 0.1257, 0.7077, 0.8983], ["C", "4c", 0.1623, 0.7496, 0.0483], ["C", "4c", 0.1652, 0.7221, 0.7683], ["C", "4c", 0.2218, 0.3305, 0.0645], ["C", "4c", 0.2389, 0.8163, 0.0673], ["C", "4c", 0.242, 0.7826, 0.783], ["H", "4c", 0.0009, 0.893, 0.7253], ["H", "4c", 0.0715, 0.3436, 0.7517], ["H", "4c", 0.0735, 0.669, 0.8852], ["H", "4c", 0.1011, 0.0734, 0.7623], ["H", "4c", 0.13, 0.9661, 0.3388], ["H", "4c", 0.1362, 0.7337, 0.1382], ["H", "4c", 0.1401, 0.6906, 0.667], ["H", "4c", 0.1703, 0.3727, 0.0524], ["H", "4c", 0.1887, 0.5594, 0.4042], ["H", "4c", 0.2372, 0.3506, 0.8315], ["P", "4c", 0.2038, 0.2977, 0.3858], ["O", "4c", 0.0385, 0.5984, 0.3226], ["O", "4c", 0.2461, 0.7546, 0.4593], ["N", "4c", 0.1613, 0.4746, 0.3807]]}}, "measured": ["Measured at an unlisted temperature: a = 16.825 Å, b = 8.446 Å, c = 8.343 Å and β = 97.94° (Journal of the American Chemical Society, 2012; COD 4118941). The relaxed volume is 4.4% smaller. In the measured cell, the relaxed fractional coordinates put every atom but H within 0.17 Å of its measured place, and every H within 0.36 Å. A measured place of H is often rough, above all where it was found with X-rays, which hardly see H and put it too near the atom that it is bonded to."], "notes_on_the_results": {"notes": ["DFT reaches this structure both by itself and after a learned potential has taken the relaxation's first steps. No distortion of lower symmetry was looked for, except any that an order of spins or orbitals brings, so the crystal may be unstable against one.", "The strongest bonds, judged by their lengths, form separate C₁₃H₁₀PO₂N groups, and the shortest contact between those is H–O at 1.73 Å. Between atoms other than H it is O–N at 2.76 Å.", "No moments survive from a start with parallel spins.", "The band gap is indirect, from the zone-boundary point k = (0.5, 0.5, −0.5) to the zone-boundary point k = (0.5, 0.5, 0). The least direct gap lies at the zone-boundary point k = (0.5, 0.5, −0.5). Here k is in the reciprocal axes of the conventional cell."]}, "run_times": {"relaxation_and_ground_state": ["The learned potential PET-MAD, first guess at the structure, which DFT may not use (54 atoms): 35 s on 4 vCPUs (AMD EPYC).", "r²SCAN+rVV10 single point, 2 runs (54 atoms, spin-polarised): 18 s (18 k-points) and 21 s (24 k-points) on 16 vCPUs (AMD EPYC).", "r²SCAN+rVV10 relaxation, 5 runs (54 atoms): from 16 s (24 k-points, 2 steps) to 45 s (18 k-points, 13 steps) on 16 vCPUs (AMD EPYC), summing to 2.2 min.", "r²SCAN+rVV10 single point with band energies, 2 runs (54 atoms, 24 k-points): 26 s (bands at 48 k-points) and 30 s (bands at 52 k-points) on 16 vCPUs (AMD EPYC).", "Together these used 62 vCPU-minutes."]}}